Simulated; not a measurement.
{"material": "amorphous SiO₂/largely crystalline HfO₂ with an oxide layer of 75% Ca and 25% Li", "family": "dipole layers between amorphous silica and largely crystalline hafnia", "design": {"dopant": "Ca", "codopant": "Li", "share": 25}, "added_cations_1e14_per_cm2": {"Ca": 5.44, "Li": 1.81}, "method": "Learned potentials made this structure. NEP89 quenched the two films, and PET-MAD relaxed them, and then, with every mass set to 25 u, melted the middle of the stack at 5000 K, held it at 3200 K for 4.5 ps, cooled it to 1400 K in 9 ps and then to 100 K, and relaxed it. r²SCAN at 500 eV (PAW, Γ point, dipole correction) then relaxed it for up to 12 steps, towards 0.12 eV/Å. Atoms tagged 0 stayed where the potentials put them, and those tagged 2 moved as one body. The undoped stacks' and crystalline oxides' values were calculated beforehand in the DFT code, with the same PAW files. A threshold shift is the vacuum step of a blank, which is the same stack with a layer of HfO₂, less this stack's.", "check_against_measurements": "This method missed its check: for six elements, differences between mean shifts were 0.32 V off, where 0.25 was allowed and predicting no change gives 0.44. That supports a large change's direction, and not its size. The other quantities are unchecked. No measured shift was compared for Ca. No measured shift was compared for Li.", "limits": "There is no silicon channel, gate metal or fixed charge, and the layer was put at the interface by hand. The potentials have no explicit long-range electrostatics. PET-MAD's energies favour large dipoles more than r²SCAN's do, so it probably exaggerates differences between layers. The slab's free faces can set its gap. The melt's height is fixed by an assumed volume for each oxide, which the added thickness mostly repeats.", "note": "This is one small glass. Its step scatters from glass to glass by 0.6 to 1.2 V, depending on the layer, so only the mean of many is a prediction. A state's shares are as the DFT code divides it among the atoms, and another division would give other shares.", "zero_of_the_shifts": "The blank only adds HfO₂ to HfO₂, which should shift nothing, yet its vacuum step lies 0.26 ± 0.05 V from that of the stack with no layer, for an unknown cause. So the zero of these shifts is unsure by about that much, and those from the blank were mostly more negative than the measured ones.", "threshold_shift_of_all_cells_V": {"mean": -0.834, "standard_error": 0.082, "cells": 124, "mean_from_the_stack_with_no_layer": -0.563}, "r2SCAN": {"vacuum_step_hafnia_less_silica_eV": -0.45, "slab_gap_eV": 3.71, "highest_filled_state_shares": {"O": 0.93, "Si": 0.0, "Hf": 0.07, "Ca": 0.0, "Li": 0.0}, "lowest_empty_state_shares": {"O": 0.56, "Si": 0.04, "Hf": 0.15, "Ca": 0.24, "Li": 0.02}, "threshold_shift_V": -1.158, "largest_force_left_eV_per_angstrom": 0.101, "dopants": {"Ca": {"effective_coordination_number": 4.8, "oxygen_bond_angstrom": 2.359, "share_of_its_oxygens_on_Si": 0.56, "share_of_its_oxygens_on_Hf": 0.56}, "Li": {"effective_coordination_number": 3.05, "oxygen_bond_angstrom": 2.02, "share_of_its_oxygens_on_Si": 0.83, "share_of_its_oxygens_on_Hf": 0.33}}, "Si_O_Si_bridges": 42, "oxygens_on_one_Si": 12, "O_O_bonds": 0}, "structure_from_the_learned_potentials": {"cell_angstrom": [10.5, 10.5, 28.0], "elements": "O O O Si O Si O Si O O O Si Si O Si O Si O O Si O O O Si Si O O O Si Si O Si O Si O Si O Si O Si O O Si O Si O O O O Si O O O O O O O O O O Si O Si O Si O O O O O Si O Hf Hf O Hf O O O O O O Hf O Hf Hf O Hf O Hf O O O O O Hf Hf Hf O O Hf O Hf O O O O Hf Hf O O O Hf O O O Hf O O Hf O O O Hf O O O O O O Hf O Hf O O O Hf O O Hf O O Hf O Ca Ca O O Ca O O O O Ca Ca Li Ca O Li", "tags": "111010011010001111101001000000111001010101100100101101010011110010001110222112122122121111221112111212121121212122121122212221212111212212121221111111111111111", "positions_angstrom": [[2.503, 5.978, 9.891], [3.311, 1.65, 11.314], [4.795, 0.198, 9.748], [3.048, 6.274, 8.396], [6.744, 4.871, 12.06], [3.704, 4.766, 5.931], [3.866, 1.414, 7.441], [3.686, 0.088, 10.924], [0.282, 8.402, 12.308], [5.513, 8.206, 5.316], [7.906, 4.27, 9.803], [8.765, 9.824, 6.249], [5.03, 0.634, 8.258], [2.208, 0.648, 5.492], [9.967, 9.396, 11.38], [4.333, 9.887, 12.177], [5.634, 7.065, 8.953], [8.235, 8.797, 14.149], [8.471, 1.438, 9.829], [8.962, 6.721, 6.44], [6.453, 7.041, 14.94], [8.94, 5.704, 7.72], [10.147, 10.12, 5.404], [2.186, 4.909, 11.066], [7.987, 1.631, 8.235], [7.657, 6.452, 5.469], [0.04, 3.918, 8.877], [5.44, 9.821, 7.367], [5.764, 9.775, 5.76], [8.961, 4.293, 8.516], [6.479, 8.037, 9.914], [7.653, 7.83, 11.02], [0.769, 1.348, 9.209], [3.611, 1.467, 5.841], [2.461, 5.691, 5.328], [7.668, 7.26, 13.867], [8.666, 0.412, 7.439], [9.016, 1.58, 11.372], [1.766, 6.825, 7.575], [1.108, 10.241, 9.101], [6.324, 6.992, 7.514], [5.612, 5.587, 9.668], [4.196, 2.917, 11.772], [6.371, 1.542, 8.308], [6.106, 6.777, 5.908], [8.312, 9.316, 11.306], [8.414, 3.063, 7.586], [5.112, 5.533, 5.505], [2.397, 9.996, 10.063], [1.471, 6.856, 5.966], [6.862, 7.564, 12.45], [10.461, 9.318, 9.81], [4.819, 0.511, 5.164], [0.954, 5.491, 11.908], [8.879, 8.308, 6.845], [5.436, 3.129, 10.709], [3.632, 4.993, 7.551], [3.628, 3.132, 5.518], [4.203, 0.916, 15.934], [10.086, 2.843, 11.195], [9.112, 9.1, 15.49], [8.845, 6.18, 13.778], [1.202, 9.896, 5.911], [1.726, 8.403, 5.431], [6.4, 4.463, 10.561], [1.096, 9.805, 7.515], [4.09, 7.516, 8.594], [7.354, 10.024, 5.432], [8.007, 1.757, 12.588], [1.959, 3.487, 10.329], [0.608, 2.792, 9.889], [10.402, 6.494, 5.698], [4.201, 9.382, 22.402], [9.458, 9.377, 22.414], [5.348, 0.629, 22.836], [5.933, 0.7, 16.902], [10.089, 2.518, 16.937], [0.422, 2.377, 21.017], [9.51, 7.752, 18.894], [5.674, 5.881, 21.017], [5.344, 4.132, 22.831], [1.734, 7.657, 19.17], [4.197, 5.878, 22.401], [8.204, 2.377, 20.831], [3.384, 2.379, 15.106], [1.539, 0.629, 21.299], [4.972, 2.106, 18.119], [0.556, 7.55, 17.614], [4.853, 4.006, 15.731], [8.325, 5.826, 18.749], [0.425, 9.379, 21.019], [8.199, 5.88, 20.83], [9.782, 0.079, 15.386], [7.034, 4.065, 19.232], [2.079, 1.074, 18.475], [1.534, 7.628, 21.295], [5.899, 3.909, 17.571], [3.16, 2.771, 18.721], [1.523, 5.907, 16.876], [2.908, 0.634, 22.774], [0.824, 0.725, 16.872], [0.101, 7.623, 22.829], [0.45, 4.238, 17.595], [5.344, 7.629, 22.832], [4.279, 7.118, 17.009], [7.164, 0.619, 19.07], [8.162, 0.629, 22.792], [6.161, 7.598, 16.95], [4.198, 2.378, 22.404], [9.663, 0.4, 18.348], [2.947, 5.875, 20.812], [1.411, 9.348, 17.077], [1.535, 4.127, 21.296], [2.953, 9.39, 20.814], [1.644, 1.358, 15.04], [5.679, 9.382, 21.022], [8.599, 2.206, 18.653], [2.388, 3.359, 16.723], [2.904, 4.13, 22.77], [9.456, 2.374, 22.414], [0.419, 5.876, 21.014], [8.031, 8.96, 16.749], [8.159, 7.63, 22.787], [6.789, 4.13, 21.313], [0.101, 4.126, 22.831], [10.243, 7.975, 15.634], [2.951, 2.377, 20.813], [10.141, 0.446, 11.88], [2.905, 7.631, 22.764], [1.608, 4.008, 19.186], [8.319, 9.376, 18.779], [9.695, 5.812, 17.306], [9.453, 5.875, 22.413], [5.45, 9.414, 17.553], [8.158, 4.128, 22.787], [8.208, 9.387, 20.831], [3.378, 5.439, 16.44], [0.105, 0.626, 22.834], [9.479, 4.01, 18.998], [6.793, 0.63, 21.316], [7.363, 2.422, 17.032], [5.678, 2.379, 21.023], [6.788, 7.63, 21.314], [6.904, 5.697, 17.268], [6.421, 10.267, 13.023], [9.05, 4.957, 11.91], [3.546, 4.471, 11.874], [4.474, 2.707, 13.362], [8.422, 1.915, 14.984], [8.847, 6.831, 10.707], [6.767, 0.549, 15.129], [6.984, 7.642, 19.005], [3.03, 5.767, 14.54], [0.755, 6.778, 13.908], [5.076, 5.246, 13.667], [0.341, 7.068, 10.782], [3.277, 9.133, 18.475], [4.184, 4.561, 18.294], [0.65, 0.274, 13.8]]}, "structure_after_r2SCAN": {"cell_angstrom": [10.5, 10.5, 28.0], "elements": "O O O Si O Si O Si O O O Si Si O Si O Si O O Si O O O Si Si O O O Si Si O Si O Si O Si O Si O Si O O Si O Si O O O O Si O O O O O O O O O O Si O Si O Si O O O O O Si O Hf Hf O Hf O O O O O O Hf O Hf Hf O Hf O Hf O O O O O Hf Hf Hf O O Hf O Hf O O O O Hf Hf O O O Hf O O O Hf O O Hf O O O Hf O O O O O O Hf O Hf O O O Hf O O Hf O O Hf O Ca Ca O O Ca O O O O Ca Ca Li Ca O Li", "tags": "111010011010001111101001000000111001010101100100101101010011110010001110222112122122121111221112111212121121212122121122212221212111212212121221111111111111111", "positions_angstrom": [[2.539, 5.988, 9.903], [3.336, 1.682, 11.236], [4.805, 0.176, 9.742], [3.048, 6.274, 8.396], [6.797, 4.872, 12.026], [3.704, 4.766, 5.931], [3.866, 1.414, 7.441], [3.68, 0.101, 10.907], [0.31, 8.426, 12.2], [5.513, 8.206, 5.316], [7.932, 4.282, 9.797], [8.765, 9.824, 6.249], [5.03, 0.634, 8.258], [2.208, 0.648, 5.492], [9.97, 9.437, 11.324], [4.3, 9.908, 12.175], [5.634, 7.089, 8.946], [8.297, 9.003, 13.946], [8.503, 1.467, 9.802], [8.962, 6.721, 6.44], [6.504, 7.316, 14.813], [8.94, 5.704, 7.72], [10.147, 10.12, 5.404], [2.22, 4.913, 11.075], [7.987, 1.631, 8.235], [7.657, 6.452, 5.469], [0.04, 3.918, 8.877], [5.44, 9.821, 7.367], [5.764, 9.775, 5.76], [8.961, 4.293, 8.516], [6.486, 8.1, 9.848], [7.679, 7.881, 10.926], [0.806, 1.379, 9.184], [3.611, 1.467, 5.841], [2.461, 5.691, 5.328], [7.742, 7.448, 13.764], [8.666, 0.412, 7.439], [9.043, 1.628, 11.333], [1.766, 6.825, 7.575], [1.119, 10.27, 9.085], [6.324, 6.992, 7.514], [5.639, 5.628, 9.683], [4.266, 2.917, 11.714], [6.371, 1.542, 8.308], [6.106, 6.777, 5.908], [8.325, 9.362, 11.218], [8.414, 3.063, 7.586], [5.112, 5.533, 5.505], [2.398, 10.007, 10.047], [1.471, 6.856, 5.966], [6.892, 7.586, 12.347], [10.452, 9.369, 9.756], [4.819, 0.511, 5.164], [0.99, 5.506, 11.909], [8.879, 8.308, 6.845], [5.462, 3.16, 10.617], [3.632, 4.993, 7.551], [3.628, 3.132, 5.518], [4.25, 1.119, 15.901], [10.128, 2.878, 11.191], [9.186, 9.347, 15.274], [8.89, 6.342, 13.721], [1.202, 9.896, 5.911], [1.726, 8.403, 5.431], [6.437, 4.48, 10.532], [1.096, 9.805, 7.515], [4.09, 7.516, 8.594], [7.354, 10.024, 5.432], [8.007, 1.847, 12.508], [1.992, 3.516, 10.296], [0.64, 2.814, 9.879], [10.402, 6.494, 5.698], [4.35, 9.668, 22.151], [9.607, 9.663, 22.163], [5.496, 0.915, 22.585], [6.043, 0.962, 16.812], [10.186, 2.796, 16.699], [0.57, 2.663, 20.767], [9.649, 8.046, 18.643], [5.822, 6.167, 20.766], [5.493, 4.418, 22.58], [1.873, 7.9, 18.904], [4.346, 6.165, 22.151], [8.352, 2.663, 20.58], [3.497, 2.547, 14.962], [1.688, 0.915, 21.049], [5.1, 2.429, 17.944], [0.685, 7.809, 17.369], [4.944, 4.293, 15.464], [8.448, 6.106, 18.512], [0.573, 9.665, 20.768], [8.348, 6.167, 20.58], [9.851, 0.327, 15.172], [7.178, 4.323, 18.969], [2.162, 1.371, 18.262], [1.682, 7.914, 21.045], [6.009, 4.21, 17.31], [3.271, 3.062, 18.486], [1.585, 6.172, 16.489], [3.056, 0.92, 22.524], [0.904, 0.976, 16.684], [0.25, 7.91, 22.578], [0.565, 4.508, 17.342], [5.492, 7.916, 22.582], [4.351, 7.402, 16.817], [7.281, 0.908, 18.816], [8.311, 0.916, 22.542], [6.234, 7.876, 16.802], [4.347, 2.665, 22.153], [9.772, 0.684, 18.117], [3.095, 6.162, 20.562], [1.513, 9.617, 16.842], [1.684, 4.413, 21.046], [3.101, 9.676, 20.564], [1.738, 1.599, 14.849], [5.828, 9.668, 20.772], [8.704, 2.527, 18.417], [2.497, 3.646, 16.486], [3.053, 4.416, 22.52], [9.604, 2.661, 22.163], [0.568, 6.162, 20.763], [8.118, 9.213, 16.536], [8.307, 7.916, 22.537], [6.938, 4.416, 21.062], [0.249, 4.412, 22.581], [10.333, 8.245, 15.416], [3.1, 2.663, 20.562], [10.15, 0.484, 11.84], [3.053, 7.917, 22.514], [1.743, 4.326, 18.924], [8.461, 9.654, 18.548], [9.809, 6.086, 17.08], [9.602, 6.161, 22.162], [5.572, 9.675, 17.448], [8.306, 4.414, 22.536], [8.356, 9.673, 20.581], [3.478, 5.724, 16.19], [0.254, 0.912, 22.584], [9.627, 4.296, 18.768], [6.942, 0.916, 21.066], [7.46, 2.717, 16.797], [5.827, 2.665, 20.773], [6.937, 7.916, 21.063], [7.017, 5.984, 17.051], [6.376, 10.491, 12.98], [9.088, 5.047, 11.912], [3.57, 4.445, 11.894], [4.645, 2.602, 13.249], [8.467, 2.142, 14.808], [8.863, 6.867, 10.615], [6.822, 0.758, 15.026], [7.122, 7.908, 18.797], [3.188, 6.161, 14.299], [0.935, 6.947, 13.854], [5.18, 5.634, 13.457], [0.365, 7.104, 10.73], [3.378, 9.415, 18.234], [4.298, 4.859, 18.027], [0.714, 0.507, 13.668]]}, "run_times": ["melt and quench of 2 cells with the learned potential PET-MAD, 64 runs (159 atoms): 1,928 to 5,851 s each on 4 vCPUs (AMD EPYC, Intel Xeon).", "r²SCAN relaxation, 124 runs (159 atoms): 124 to 1,254 s each on 16 vCPUs (AMD EPYC, Intel Xeon).", "HSE06 single point, 4 runs (159 atoms): 362 to 1,818 s each on 16 vCPUs (AMD EPYC, Intel Xeon)."]}